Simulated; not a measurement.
{"formula": "CsK2OsO4", "space_group": "I-4m2", "property": "band gap", "method": {"name": "HSE06, without phonons or spin–orbit coupling", "program": "dft", "known_error": "In our one test on a magnet of a 4d or 5d metal HSE06's gap was about 2 eV wider than the measured one, and in 44 magnetic insulators of 3d metals it missed by 0.7 eV on average."}, "notes": ["Whether the gap is direct is judged in the zone of the magnetic cell, which is twice as large as the crystal's primitive cell and folds its bands.", "Spin–orbit coupling, which is left out, may change this gap.", "An atomic sphere holds only a third to three quarters of a 4d or 5d ion's spin.", "The remaining notes are on the crystal's structure and ground state.", "The magnetic orders were compared without spin–orbit coupling, which is strong on Os, and can change which is lowest.", "r²SCAN can choose the wrong magnetic order, or give one to a crystal that really has none."], "caution": "Some of these results are doubtful; see the notes after them.", "values": {"band_gap_eV": 1.78, "gap_type": "direct", "least_direct_gap_eV": 1.78, "band_gap_with_spin_orbit_eV": null, "sizes_of_the_largest_moments_within_atomic_spheres_μB": {"Os": 0.34, "O": 0.22}}, "structure": {"cell": {"a": 6.433, "c": 7.703}, "sites": [["Cs", "2a", 0, 0, 0], ["K", "2b", 0, 0, 0.5], ["K", "2c", 0, 0.5, 0.25], ["Os", "2d", 0, 0.5, 0.75], ["O", "8h", 0.2979, 0.7979, 0.25]], "relaxed_in": "r²SCAN", "starting_structure": "a calculated one from the Alexandria database"}, "ground_state": {"method": "r²SCAN", "program": "dft", "energy_above_hull_meV_per_atom": 35, "band_gap_eV": 0.43, "band_gap_with_spin_orbit_eV": 0.44, "magnetic_order": "antiferromagnetic", "kind_of_order_is_decided_in_this_method": false}, "notes_on_the_results": {"notes": ["HSE06 can hold up moments and open a false gap in a compound of a 4d or 5d metal that is really a metal, as many ruthenates and molybdates are.", "HSE06 with spin–orbit coupling isn't set up here for magnets. The change that the coupling makes in r²SCAN would leave a gap of 1.79 eV, but what it does to this partly filled shell there needn't hold in HSE06.", "The remaining notes are on the crystal's structure and ground state.", "The magnetic order is undecided, since the lowest states are too close to rank with confidence.", "The gap depends on the order: in r²SCAN and on the same k-points, another state, with a net moment of 1.0 μB per formula unit, has a gap that is 0.11 eV narrower.", "In its magnetic order, a distortion strains the crystal by up to 0.7% and shifts atoms by up to 0.03 Å, which is averaged out in the structure that is given."]}, "run_times": {"this_property": ["HSE06 single point (16 atoms, 32 k-points, spin-polarised): 69 s on 16 vCPUs (Intel Xeon)."]}}